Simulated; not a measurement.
{"film": "amorphous Al₂SiO₅", "guest": "Cd", "charge": "+2", "method": "Plane-wave PAW DFT in our DFT code, at Γ, in fixed periodic cells with one added atom of the guest. Many starts were proposed by a learned potential, and r²SCAN found every structure here, with a cutoff of 330 eV, coarse grids and a held total spin. Energies are single points at those structures, with a free spin and the program's search for lower electronic states, in r²SCAN, r²SCAN+rVV10 and PBEsol at 570 eV, and in HSE06 and DD-PBE0 at 510 eV. (The cutoffs are smooth, and the program's warnings quote their upper ends, 10% higher.) Another method may prefer another site, spin or path than r²SCAN's. DD-PBE0 is PBE0 with 1/ε∞ of exact exchange, here 0.39. A full shell with a wide gap was tested for a magnetic state only in r²SCAN. There is no spin–orbit coupling, and no thermal or zero-point term. A cell's highest filled and lowest empty Kohn–Sham levels are given where they lie at the guest, shifted for its images, which can put them outside the gap.", "cells": "The film is modelled by 6 periodic cells, with no surface, which were chosen from 8 for a low energy, a wide gap and few dangling bonds. First the learned potential PET-MAD-S 1.6 quenched them from the melt at a median rate of about 70 K/ps, with springs to keep hot anions from pairing. r²SCAN, in an earlier build of our DFT code, then aged each by keeping whichever of over 100 local disturbances lowered it, and r²SCAN+rVV10 relaxed it to zero stress. This record uses 2 of them.", "check_against_measurements": "This film and charge haven't been checked. In the method's main check, which it missed, singly charged ions' barriers in SiO₂ and As₂Se₃ were about a quarter too low. Six looser comparisons were from 56% too low to 31% too high, and four disputed or doubtful measurements were missed by factors of 2 to 9.", "known_errors": "Cells' barriers scatter by a median 21% of their mean. A missed chain leaves a barrier too high, and a missed site too low. Searched twice as hard from another seed, 11 barriers under 2.8 eV moved by a mean of 7% (37% at worst). Higher ones are usually too high: 11 moved by a mean of 12% (39% at worst), mostly downwards. The RPA, at r²SCAN's structures, differed from 113 full shells' barriers by a mean of 4%, and VASP's r²SCAN from 14 barriers by 1%. In cells four times as large, 9 barriers at charge +1 moved by a mean of 1.4%, and 3 other saddles weren't found again. Real films have rarer and deeper traps, and other defects, than a few small cells do.", "film_alone": {"atoms_in_a_cell": {"Al": 28, "O": 70, "Si": 14}, "density_g_per_cm3": 2.85, "r²SCAN_permittivity_at_Γ_as_a_median_of_three_cells": {"static": 6.53, "optical": 2.55}, "gap_at_Γ_eV": {"r²SCAN": 4.64, "r²SCAN+rVV10": 4.55, "PBEsol": 3.92, "HSE06": 5.75, "DD-PBE0": 7.94}}, "definitions": "A cell's barrier is the highest top on the lowest chain of hops found that takes the guest from its lowest site to a site at least 10 Å away, and counts from the lowest site. The search, in r²SCAN, pulled the guest from the low sites in many directions, ran elastic bands between some of them, converged the saddles that mattered, and relaxed to both sides of each. The other methods were run only at the first site and r²SCAN's one or two highest tops, so they can miss their own highest. It's that atom's own barrier, with no field and no other defect. The charge is the whole cell's, and the barrier has no correction for its images. The film's strain energy is that of its atoms as they stand, with the guest taken away, over the untouched film. Its lasting change compares the last site with the first, each emptied and relaxed. Two of the film's atoms count as bonded up to 0.33 Å over their covalent radii's sum, unless both are Si, Ge, B or P and they share two or more N, O or C neighbours. A bond is listed as broken or made only if their distance also changes by over 0.5 Å, and a metal's contacts with metals, Si or Ge aren't listed.", "this_charge's_mean_energy_over_the_stablest_at_mid-gap_eV": {"r²SCAN": 0.0, "HSE06": 0.0}, "mean_barrier_eV": {"r²SCAN": 2.57, "r²SCAN+rVV10": 2.56, "PBEsol": 2.28, "HSE06": 2.52, "DD-PBE0": 2.59}, "methods_spread_percent_of_r²SCAN's": 12, "methods_agree_on_the_cells'_order": true, "rates": {"about": "log₁₀ of the rate a second of such a move, from each method's mean barrier, with an assumed prefactor of 10¹³ a second, no field, and the film and the charge unchanged. An error of 0.2 eV is 1.5 powers of ten at 400 °C.", "100 °C": {"r²SCAN": -21.7, "r²SCAN+rVV10": -21.6, "PBEsol": -17.8, "HSE06": -21.0, "DD-PBE0": -22.0, "r²SCAN's_slowest_and_fastest_cells": [-26.8, -16.7]}, "400 °C": {"r²SCAN": -6.2, "r²SCAN+rVV10": -6.2, "PBEsol": -4.1, "HSE06": -5.9, "DD-PBE0": -6.4, "r²SCAN's_slowest_and_fastest_cells": [-9.1, -3.4]}}, "by_cell": {"cell 1": {"search": "6 paths that a learned potential proposed, 592 pulls (6 of them drawing together atoms of the film that had lost a bond) and 16 bands met 102 sites and 40 converged saddles, in 17,124 force calls, of which the last 7,221 gained little or nothing. It had gone on from a lower site that was found after it first ended.", "barrier_eV": {"r²SCAN": 2.95, "r²SCAN+rVV10": 2.96, "PBEsol": 2.65, "HSE06": 2.82, "DD-PBE0": 2.78}, "r²SCAN": {"lowest_site": {"film's_bonds_changed": {"broken": {"Al–O": 6, "Si–O": 1}, "made": {"Al–O": 6, "Si–O": 1}}, "neighbours_Å": "O 2.24, O 2.27, O 2.30, O 2.36, O 2.55", "guest's_Bader_charge_e": 1.39, "cell's_moment_μB": 0, "film's_strain_energy_eV": 2.22, "atoms_within_3.6_Å_of_the_guest_xyz": "O 1.70 -0.40 1.39; O 0.13 1.99 -1.10; O -0.66 1.71 1.39; O 0.45 -2.28 -0.39; O -0.70 0.03 -2.45; Al 0.31 2.93 0.39; Si -0.06 1.53 -2.63; Al 1.68 -2.32 1.24; O 0.08 -2.05 2.36; O -3.13 -0.29 0.12; O 2.06 2.28 0.76; Al -1.22 -3.14 -0.65; Al 2.90 1.02 1.70; O 2.44 -1.30 -2.17; Si -0.56 1.71 3.04; Al 1.39 -2.71 -1.82; O -2.25 -2.13 -1.75"}, "highest_top": {"distance_from_the_lowest_site_Å": 11.6, "film's_bonds_changed_since_then": {"broken": {"Al–O": 5, "Si–O": 1}, "made": {"Al–O": 6, "Si–O": 1}}, "neighbours_Å": "O 2.13, O 2.13, O 2.22, O 2.46", "guest's_Bader_charge_e": 1.36, "cell's_moment_μB": 0, "lowest_empty_level": {"over_the_film's_valence_edge_eV": 2.56, "share_on_the_guest": 0.33}, "film's_strain_energy_eV": 2.13, "atoms_within_3.6_Å_of_the_guest_xyz": "O -0.24 -0.04 -2.11; O 0.65 -1.03 1.75; O -1.91 -0.07 1.13; O 2.15 0.37 -1.15; Si 1.08 1.06 -2.15; O 0.46 2.31 -1.33; O -0.71 1.65 2.11; Al -0.55 -0.15 2.74; O -1.78 -2.29 -0.38; Si 1.57 -2.25 1.17; Si -2.77 -1.32 0.44; O 2.59 -1.81 0.03; Al -2.32 1.88 1.32; O 0.63 -3.38 0.47; Si -1.48 0.35 -3.14; Si 3.16 -0.96 -1.22"}, "hops": [{"top_eV": 0.32, "neighbours_at_the_top_Å": "O 2.25, O 2.28, O 2.37, O 2.39, O 2.41", "next_site_eV": 0.14, "neighbours_there_Å": "O 2.22, O 2.23, O 2.32, O 2.36", "guest_moves_Å": 0.3, "film's_largest_move_Å": 1.7, "lesser_sites_passed": 1}, {"top_eV": 2.07, "neighbours_at_the_top_Å": "O 2.23, O 2.25, O 2.29, O 2.38, O 2.42, O 2.50", "next_site_eV": 1.09, "neighbours_there_Å": "O 2.29, O 2.32, O 2.33, O 2.35, O 2.36, O 2.40", "guest_moves_Å": 2.8, "film's_largest_move_Å": 1.7, "lesser_sites_passed": 3}, {"top_eV": 1.9, "neighbours_at_the_top_Å": "O 2.09, O 2.17, O 2.31, O 2.58", "next_site_eV": 0.82, "neighbours_there_Å": "O 2.06, O 2.22, O 2.26, O 2.33, O 2.50, O 2.61", "guest_moves_Å": 3.1, "film's_largest_move_Å": 0.7, "lesser_sites_passed": 1}, {"top_eV": 2.82, "neighbours_at_the_top_Å": "O 2.06, O 2.15, O 2.33, O 2.41", "next_site_eV": 0.49, "neighbours_there_Å": "O 2.23, O 2.36, O 2.38, O 2.42, O 2.54", "guest_moves_Å": 6.4, "film's_largest_move_Å": 0.7, "lesser_sites_passed": 2}, {"top_eV": 2.95, "neighbours_at_the_top_Å": "O 2.13, O 2.13, O 2.22, O 2.46", "next_site_eV": 0.37, "neighbours_there_Å": "O 2.17, O 2.24, O 2.36, O 2.39, O 2.62, O 2.67", "guest_moves_Å": 5.2, "film's_largest_move_Å": 0.5}], "film's_bonds_changed_at_the_end": {"broken": {"Al–O": 6, "Si–O": 1}, "made": {"Al–O": 6, "Si–O": 1}}, "lasting_change_in_the_film_eV": -0.3}}, "cell 2": {"search": "3 paths that a learned potential proposed, 332 pulls (13 of them drawing together atoms of the film that had lost a bond) and 9 bands met 90 sites and 36 converged saddles, in 10,350 force calls, of which the last 4,031 gained little or nothing.", "barrier_eV": {"r²SCAN": 2.2, "r²SCAN+rVV10": 2.16, "PBEsol": 1.91, "HSE06": 2.23, "DD-PBE0": 2.4}, "r²SCAN": {"lowest_site": {"film's_bonds_changed": {"broken": {"Al–O": 4, "Si–O": 1}, "made": {"Al–O": 2, "Si–O": 1}}, "neighbours_Å": "O 2.20, O 2.24, O 2.35, O 2.35, O 2.45, O 2.51", "guest's_Bader_charge_e": 1.42, "cell's_moment_μB": 0, "film's_strain_energy_eV": 1.53, "atoms_within_3.6_Å_of_the_guest_xyz": "O -0.43 2.14 -0.29; O 1.29 -1.83 0.06; O -0.88 1.07 1.89; O -0.64 -1.18 -1.93; O 1.48 0.21 -1.94; O -1.85 -1.65 0.36; Si -2.09 -1.61 -1.26; Si -0.77 2.57 1.26; Si 0.69 -0.89 -2.82; O -0.17 -1.20 2.79; Al 2.80 -1.11 0.61; Si -1.20 0.00 3.06; O 3.28 0.45 -0.03; Si 0.75 -3.36 -0.06; O 2.57 -0.69 2.30; O -3.08 -0.52 -1.78"}, "highest_top": {"distance_from_the_lowest_site_Å": 9.3, "film's_bonds_changed_since_then": {"made": {"Al–O": 2}}, "neighbours_Å": "O 2.07, O 2.21, Al 3.04", "guest's_Bader_charge_e": 1.32, "cell's_moment_μB": 0, "lowest_empty_level": {"over_the_film's_valence_edge_eV": 1.85, "share_on_the_guest": 0.45}, "film's_strain_energy_eV": 1.88, "atoms_within_3.6_Å_of_the_guest_xyz": "O -0.10 0.48 2.01; O 1.74 -0.01 -1.35; O 2.32 1.15 0.85; O -0.31 1.04 -2.52; Si 0.81 -0.16 -2.70; O -2.68 0.74 0.73; O 0.01 -1.58 -2.43; O -2.32 -0.46 -1.69; Al -1.83 0.29 2.27; Si 2.47 1.46 -0.74; O -0.63 2.94 0.06; Al -2.86 -1.01 0.02; Al 1.52 1.06 2.41; O -2.16 -1.37 1.73; O 1.56 -2.81 -0.19; O 1.49 2.55 -1.33; Al -0.22 2.83 -1.64; O -2.17 -2.60 -0.56; Al -2.16 1.01 -2.66; Al -1.74 -2.15 -2.26"}, "hops": [{"top_eV": 0.84, "neighbours_at_the_top_Å": "O 2.13, O 2.33, O 2.37, O 2.38, O 2.52, Si 2.57", "next_site_eV": 0.24, "neighbours_there_Å": "O 2.22, O 2.33, O 2.33, O 2.40", "guest_moves_Å": 3.1, "film's_largest_move_Å": 0.7, "lesser_sites_passed": 1}, {"top_eV": 1.85, "neighbours_at_the_top_Å": "O 2.18, O 2.26, O 2.31, O 2.36", "next_site_eV": 0.51, "neighbours_there_Å": "O 2.29, O 2.30, O 2.33, O 2.35, O 2.44", "guest_moves_Å": 0.5, "film's_largest_move_Å": 1.8}, {"top_eV": 1.19, "neighbours_at_the_top_Å": "O 2.02, O 2.10, O 2.31, O 2.67", "next_site_eV": 0.38, "neighbours_there_Å": "O 2.14, O 2.36, O 2.37, O 2.44", "guest_moves_Å": 4.7, "film's_largest_move_Å": 1.0, "lesser_sites_passed": 1}, {"top_eV": 1.82, "neighbours_at_the_top_Å": "O 2.15, O 2.21, O 2.38, O 2.69", "next_site_eV": 1.13, "neighbours_there_Å": "O 2.11, O 2.25, O 2.31, O 2.35", "guest_moves_Å": 1.4, "film's_largest_move_Å": 1.6, "lesser_sites_passed": 1}, {"top_eV": 2.2, "neighbours_at_the_top_Å": "O 2.07, O 2.21, Al 3.04", "next_site_eV": 1.89, "neighbours_there_Å": "O 2.10, O 2.26, O 2.46, O 2.46, O 2.51, O 2.63", "guest_moves_Å": 2.1, "film's_largest_move_Å": 0.8}], "film's_bonds_changed_at_the_end": "none", "lasting_change_in_the_film_eV": 0.0}}}, "run_times": ["further relaxations at one charge, in r²SCAN at the searches' cutoff, in our DFT code, 2 runs (113 atoms): 57 to 63 s each on one H100.", "a stretch of the search for hops, in r²SCAN at the searches' cutoff, in our DFT code, 5 runs (113 atoms): 273 to 691 s each on one H100.", "relaxations of the film with the guest taken out, in r²SCAN at the searches' cutoff, in our DFT code, 3 runs (112 atoms): 121 to 360 s each on 4 vCPUs (AMD EPYC 9755).", "searches for saddles and their ends with a learned potential, and not DFT, 4 runs (113 atoms): 210 to 345 s each on one shared H100.", "saddles from proposed paths, in r²SCAN at the searches' cutoff, in our DFT code, 2 runs (113 atoms): 68 to 79 s each on one H100.", "single points in r²SCAN, with the search for lower states, in our DFT code, 7 runs (112 to 113 atoms): 62 to 326 s each on 8 vCPUs (AMD EPYC 9755).", "single points in r²SCAN, then r²SCAN+rVV10, then PBEsol, with the search for lower states, in our DFT code, 5 runs (113 atoms): 67 to 82 s each on 8 vCPUs (AMD EPYC 9755).", "single points in HSE06, then DD-PBE0, with the search for lower states, in our DFT code, 5 runs (113 atoms): 14 to 31 s each on one H100.", "bands that could complete a lower chain, in r²SCAN at the searches' cutoff, in our DFT code (113 atoms): 64 s on one H100."]}